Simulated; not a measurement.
{"formula": "K3Ta2AsS11", "space_group": "Cc", "property": "relaxed structure and ground state", "method": {"name": "PBE0", "program": "dft", "in_general": "The crystal is relaxed with density functional theory in a plane-wave PAW code, using PBE0, a hybrid functional with a quarter of exact exchange, with spin. DFT starts from a learned potential's guess (PET-MAD or PET-OMat) where that lies near the starting structure, and from the starting structure too where the guess goes far. A few collinear magnetic orders are tried wherever a moment survives, and the relaxation keeps the starting symmetry unless such an order lowers it. All this is at 0 K, for perfectly ordered crystals, without zero-point energy, spin–orbit coupling, a Hubbard U or long-range dispersion forces. Here r²SCAN relaxes each crystal first and searches its magnetic orders. PBE0 then relaxes it again on a coarser k-mesh, and its energy is corrected to the usual mesh by the change that r²SCAN shows between the two. In HSE06, where we tested it, that leaves an error of about 2 meV per atom in an insulator, and up to 20 in a metal. Where both functionals give a crystal no moments and a gap of over 0.15 eV, and r²SCAN shows that the coarser mesh displaces its structure, that is corrected in the same way.", "caveats": ["Here k is in the reciprocal axes of the conventional cell. PBE0 is meant for wide gaps. In our tests, those that it put under 5 eV were 0.5 eV too wide on average, though ZnO's and AgCl's were a little too narrow."]}, "structure": {"cell": {"a": 14.469, "b": 12.934, "c": 9.691, "beta": 99.01}, "sites": [["K", "4a", 0, 0.0658, 0], ["K", "4a", 0.1251, 0.4086, 0.7589], ["K", "4a", 0.248, 0.0659, 0.6493], ["Ta", "4a", 0.2013, 0.2296, 0.2798], ["Ta", "4a", 0.3924, 0.2918, 0.102], ["As", "4a", 0.4641, 0.1506, 0.8403], ["S", "4a", 0.0379, 0.1639, 0.6889], ["S", "4a", 0.1021, 0.2983, 0.073], ["S", "4a", 0.1185, 0.3474, 0.4237], ["S", "4a", 0.136, 0.0816, 0.3304], ["S", "4a", 0.2106, 0.2045, 0.0303], ["S", "4a", 0.3041, 0.4506, 0.0395], ["S", "4a", 0.3071, 0.4039, 0.2427], ["S", "4a", 0.3293, 0.2533, 0.4773], ["S", "4a", 0.3683, 0.1713, 0.3127], ["S", "4a", 0.4042, 0.3081, 0.851], ["S", "4a", 0.4128, 0.104, 0.0409]], "relaxed_in": "PBE0", "starting_structure": "a measured one from the Crystallography Open Database", "before_relaxation": {"space_group": "Cc", "cell": {"a": 14.257, "b": 12.415, "c": 9.451, "beta": 100.12}, "sites": [["K", "4a", 0, 0.0671, 0], ["K", "4a", 0.1236, 0.4172, 0.7559], ["K", "4a", 0.2477, 0.0752, 0.6657], ["Ta", "4a", 0.2015, 0.2287, 0.2781], ["Ta", "4a", 0.3895, 0.2894, 0.094], ["As", "4a", 0.4659, 0.1484, 0.8279], ["S", "4a", 0.0386, 0.1686, 0.6828], ["S", "4a", 0.0967, 0.3052, 0.0686], ["S", "4a", 0.1202, 0.3489, 0.4289], ["S", "4a", 0.1321, 0.0787, 0.3321], ["S", "4a", 0.2045, 0.2043, 0.0201], ["S", "4a", 0.3028, 0.4581, 0.035], ["S", "4a", 0.3089, 0.4073, 0.2439], ["S", "4a", 0.336, 0.2475, 0.4804], ["S", "4a", 0.3691, 0.1612, 0.3073], ["S", "4a", 0.3999, 0.3108, 0.8359], ["S", "4a", 0.4057, 0.0947, 0.0237]]}}, "values": {"volume_Å3_per_atom": 26.34, "density_g_per_cm3": 3.36, "formation_energy_eV_per_atom": -0.94, "band_gap_eV": 3.54, "least_direct_gap_eV": 3.61, "magnetic_order": "none"}, "measured": ["Measured at 100 K: a = 14.257 Å, b = 12.415 Å, c = 9.451 Å and β = 100.12° (Bera et al., Journal of the American Chemical Society, 2008; COD 4101693). The relaxed volume is 8.8% larger. In the measured cell, the relaxed fractional coordinates put every atom within 0.22 Å of its measured place. One K atom's nearest As in the measured crystal lies at 3.78 Å, and in the relaxed one those two lie 4.05 Å apart. Either the calculation or the measurement may be at fault, since published coordinates are often much less sure than the cell."], "notes_on_the_results": {"notes": ["Relaxed K₃Ta₂AsS₁₁: space group Cc, 34 atoms in the primitive cell, 26.34 Å³ per atom, 3.36 g/cm³", "Neighbours: K1 has 10 S at 3.28 to 3.81 Å [2 more S at 4.17 to 4.20 Å]. K2 has 10 S at 3.33 to 4.03 Å and 1 As at 4.05 Å [2 more S at 4.19 to 4.20 Å]. K3 has 7 S at 3.20 to 3.75 Å and 1 As at 3.55 Å [4 more S at 4.16 to 4.21 Å]. Ta1 has 7 S at 2.22 to 2.78 Å [distorted TaS₇ pentagonal bipyramid]. Ta2 has 7 S at 2.22 to 2.85 Å [distorted TaS₇ pentagonal bipyramid]. As has 3 S (1 at 2.22, 1 at 2.25 and 1 at 2.27 Å) and 2 K at 3.55 and 4.05 Å. S1 and S4 have 1 Ta at 2.22 Å and 4 K at 3.20 to 3.49 Å. S2, S6 and S8 have 1 S at 2.05 to 2.08 Å, 1 Ta at 2.44 to 2.46 Å (S–S–Ta 65 to 66°) and 2 K at 3.26 to 3.49 Å. S3 and S11 have 1 As at 2.25 to 2.27 Å, 1 Ta at 2.50 to 2.53 Å (As–S–Ta 91 to 110°) and 2 K at 3.33 to 3.54 Å. S5 has 1 S at 2.08 Å, 2 Ta at 2.46 and 2.85 Å and 3 K (1 at 3.51, 1 at 3.70 and 1 at 3.79 Å). S7 has 1 S at 2.05 Å, 2 Ta at 2.45 and 2.78 Å and 2 K at 3.46 and 3.60 Å. S9 has 1 S at 2.07 Å, 2 Ta at 2.50 and 2.64 Å and 2 K at 3.75 and 3.97 Å. S10 has 1 As at 2.22 Å, 1 Ta at 2.47 Å (As–S–Ta 93°) and 1 K at 3.81 Å. The shortest Ta–Ta distance is 3.57 Å.", "Formation energy: −0.940 eV per atom, from bcc K (space group Im-3m), bcc Ta (space group Im-3m), grey As (space group R-3m) and orthorhombic S₈ (space group Fddd).", "Magnetism: no moments.", "r²SCAN had relaxed the crystal to 25.49 Å³ per atom.", "Band gap (PBE0): 3.54 eV, indirect, from the zone-boundary point k = (1, 0, 0) to a point near k = (0.87, 0, −0.58). At their nearest, the two edges' k-points lie 0.28 Å⁻¹ apart. The least direct gap is 3.61 eV, at a point near k = (0.16, 0.71, −0.34). On this structure r²SCAN's gap is 2.17 eV, and its least direct gap is 2.24 eV. Here k is in the reciprocal axes of the conventional cell. PBE0 is meant for wide gaps. In our tests, those that it put under 5 eV were 0.5 eV too wide on average, though ZnO's and AgCl's were a little too narrow."]}, "run_times": {"this_calculation": ["The learned potential PET-MAD, first guess at the structure, which DFT may not use (34 atoms): 16 s on 4 vCPUs (AMD EPYC).", "r²SCAN single point, 3 runs (34 atoms): from 14 s (12 k-points, spin-polarised) to 53 s (48 k-points) on 16 vCPUs, summing to 95 s.", "r²SCAN single point (34 atoms, 9 k-points): 17 s on 4 vCPUs (Intel Xeon).", "r²SCAN relaxation (34 atoms, 12 k-points, 7 steps): 33 s on 16 vCPUs (Intel Xeon).", "PBE0 relaxation (34 atoms, 9 k-points, 10 steps): 1.7 min on 32 vCPUs (AMD EPYC).", "r²SCAN single point with band energies, 3 runs (34 atoms, 12 k-points): from 33 s (bands at 45 k-points) to 76 s (bands at 59 k-points) on 16 vCPUs (AMD EPYC), summing to 2.4 min.", "PBE0 single point with band energies (34 atoms, 12 k-points, bands at 2 k-points): 59 s on 32 vCPUs (AMD EPYC).", "Together these used 2.7 vCPU-hours."]}}